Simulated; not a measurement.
{"formula": "CsPbI3", "space_group": "Pnma", "property": "a U for most anions' p and metals' d shells, and the gap", "method": {"name": "ACBN0, starting from the crystal as relaxed in r²SCAN+rVV10", "program": "Octopus 16.4; Quantum ESPRESSO 7.5", "run_in": "PBEsol+U by ACBN0", "as_run": ["Octopus calculated a U, less its J, for each shell below, from its own orbitals and occupations by ACBN0, self-consistently in PBEsol, without spin or spin–orbit coupling and with no atom moved."], "by_quantity": ["band gap: PBEsol with ACBN0's U's"], "in_general": "ACBN0 gives most anions' p shells and most metals' filled or filling d shells a U, from their Hartree–Fock energy, self-consistently in PBEsol without spin–orbit coupling. Its orbitals aren't orthogonalised, which can change gaps by 1 eV. A magnet starts from its ground state's order, and its orbitals' states aren't searched. On 67 crystals, four magnetic, our tests missed measured gaps by 0.5 eV on average, and by up to 2.4. Octopus calculates the U's and the bands, and Quantum ESPRESSO checks the gap with the same U's. Our own scripts read the gaps from them.", "caveats": ["Two forms have this group. This is the black perovskite, and the yellow form is calculated apart."]}, "notes": ["Octopus calculated a U, less its J, for each shell below, from its own orbitals and occupations by ACBN0, self-consistently in PBEsol, without spin or spin–orbit coupling and with no atom moved.", "The band edges were sought on the k-mesh, and at the ground state's own edges and nearest valleys."], "structure": {"cell": {"a": 9.057, "b": 12.462, "c": 8.275}, "sites": [["Cs", "4c", 0.09, 0.25, 0.4608], ["Pb", "4a", 0, 0, 0], ["I", "4c", 0.4975, 0.25, 0.5826], ["I", "8d", 0.1898, 0.5392, 0.6788]], "relaxed_in": "r²SCAN+rVV10", "starting_structure": "a measured one from the Crystallography Open Database"}, "values": {"band_gap_by_ACBN0_in_eV": 2.57, "mean_U_of_the_most_electronegative_anion's_p_shell_by_ACBN0_in_eV": 4.2}, "notes_on_the_results": {"notes": ["Hubbard U: Pb 5d 14.70, I1 5p 4.20 and I2 5p 4.19 eV. No other shell gets one. A state counts towards a U by its share on that shell, so the U is smaller, often by half, where the shell's band mixes with another.", "Band gap: those U's give 2.57 eV (Quantum ESPRESSO, which checks it, gives 2.57 eV). It is direct. In plain PBEsol, on the same structure, the gap is 1.71 eV."]}, "run_times": {"this_calculation": ["Octopus, PBEsol ACBN0 self-consistent DFT+U ground state with a second run without U (20 atoms, 2×2×2 k-mesh, 50×54×74 real-space grid): 62 min on 32 vCPUs (Intel Xeon)."]}}